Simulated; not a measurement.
{"formula": "FeNiAs", "space_group": "Pm", "property": "altermagnetism and spin splitting", "method": {"name": "r²SCAN", "program": "dft", "known_error": "Its classing of a given order agreed with a second analysis for all 137 antiferromagnets in our tests, so it is as sure as the calculated order and structure."}, "notes": ["The remaining notes are on the crystal's structure and ground state.", "r²SCAN puts the magnetic metals Cr, Fe and Co too low in energy beside many of their compounds, so one that has been made can seem unstable, most of all where that element is among its competing phases.", "r²SCAN can give a metal moments that are too large, or that the real one lacks, and can choose the wrong order."], "caution": "The crystal's structure or ground state is in some doubt; see the notes after the results.", "structure": {"cell": {"a": 5.997, "b": 3.664, "c": 6.039, "beta": 119.3}, "sites": [["Fe", "1a", 0, 0, 0], ["Fe", "1a", 0.1787, 0, 0.6253], ["Fe", "1a", 0.5802, 0, 0.4175], ["Ni", "1b", 0.3412, 0.5, 0.0174], ["Ni", "1b", 0.582, 0.5, 0.7603], ["Ni", "1b", 0.8405, 0.5, 0.2661], ["As", "1a", 0.5953, 0, 0.0165], ["As", "1b", 0.254, 0.5, 0.3466], ["As", "1b", 0.9207, 0.5, 0.6803]], "relaxed_in": "r²SCAN", "starting_structure": "a calculated one from the Open Quantum Materials Database"}, "values": {"is_altermagnet": false, "largest_spin_moment_within_a_sphere_μB": 2.89}, "ground_state": {"method": "r²SCAN", "program": "dft", "energy_above_hull_meV_per_atom": 73, "magnetic_order": "antiferromagnetic"}, "notes_on_the_results": {"notes": ["In the calculated order, spins are parallel out to 3.14 Å, and opposed in all of the Fe1–Fe3 pairs at 3.17 Å and in all of the Fe2–Fe3 pairs at 3.17 Å. An element's sites are numbered as they come in the structure. The real crystal's pattern can be another.", "It isn't an altermagnet, since a translation takes one spin's atoms to the other's, which makes the two spins' bands the same at every k-point. None of the orders that were searched is one.", "The remaining notes are on the crystal's structure and ground state.", "The crystal's relaxation began in space group P-62m with 9 atoms in the primitive cell, and didn't keep that symmetry.", "A non-collinear magnetic order, of which none was calculated, is likely to be lower."]}}